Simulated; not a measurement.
{"material": "amorphous Al₆₅Na₃₅ oxide", "nominal_atomic_percent": {"Al": 30.23, "Na": 16.28, "O": 53.49}, "how_its_cells_were_made": "The learned potential PET-MAD-S 1.6 cooled 6 melts of about 100 atoms (starting temperature 3400 to 3700 K) at 75 to 81 K/ps, with its pressure corrected to DFT's, to 45% of their starting temperature, and then to 300 K in a few ps. VASP, in r²SCAN+rVV10 without spin, then relaxed each glass's atoms and volume at 0 K. Springs kept the hot anions from pairing. So fast a quench leaves more disorder than a real glass has, and the composition may really crystallise or unmix.", "cell": "Number 3 of 6. One cell's values scatter about the glass's.", "atoms_in_the_cell": {"Al": 30, "Na": 16, "O": 53}, "structure": {"method": "A learned potential's quench, last relaxed in r²SCAN+rVV10 by our DFT code.", "cubic_cell_side_angstrom": 10.809, "positions_angstrom": {"Al": [[3.53, 1.07, 5.71], [8.66, 1.41, 4.0], [8.91, 6.62, 9.09], [7.58, 9.52, 8.48], [0.91, 2.53, 10.16], [2.38, 8.97, 5.21], [7.16, 0.81, 1.62], [2.99, 6.49, 6.24], [8.92, 1.18, 9.76], [3.78, 2.02, 8.71], [5.46, 5.21, 1.9], [7.44, 8.82, 2.34], [2.07, 3.94, 4.55], [10.04, 3.8, 5.21], [10.04, 0.28, 1.48], [4.95, 8.19, 3.89], [5.55, 2.42, 3.8], [5.6, 5.36, 4.55], [8.49, 6.5, 4.34], [3.14, 8.38, 10.46], [5.11, 0.1, 10.53], [4.44, 3.67, 6.45], [8.03, 6.59, 1.11], [7.9, 9.26, 5.29], [9.62, 3.93, 8.43], [2.03, 9.28, 2.26], [3.29, 3.32, 1.64], [6.13, 8.15, 10.14], [1.31, 7.41, 8.11], [4.19, 0.28, 2.72]], "Na": [[6.47, 3.42, 10.39], [2.46, 6.48, 2.98], [3.95, 5.36, 9.55], [7.58, 4.05, 6.56], [6.18, 7.18, 6.98], [0.23, 3.39, 2.32], [1.64, 4.02, 7.63], [1.01, 0.89, 3.94], [10.74, 6.52, 5.95], [0.68, 5.97, 10.73], [2.01, 0.47, 0.29], [10.52, 8.87, 10.28], [10.21, 8.8, 3.49], [6.3, 0.89, 6.41], [2.49, 10.32, 8.11], [9.62, 0.96, 6.8]], "O": [[0.12, 3.97, 9.61], [4.18, 1.0, 7.32], [2.46, 0.21, 2.38], [2.51, 6.12, 7.94], [2.02, 1.81, 8.98], [1.94, 5.52, 5.25], [8.3, 5.07, 8.63], [5.09, 6.53, 3.21], [8.96, 10.41, 8.97], [4.27, 4.55, 0.83], [3.1, 2.85, 5.58], [4.51, 5.4, 5.97], [5.62, 10.79, 1.45], [0.62, 3.02, 4.55], [4.38, 2.11, 2.4], [4.02, 9.28, 2.99], [1.51, 8.54, 3.78], [1.87, 2.8, 0.75], [3.94, 7.94, 5.37], [3.63, 10.05, 10.4], [4.75, 0.81, 4.44], [2.3, 10.67, 5.61], [1.77, 8.49, 9.36], [8.43, 7.31, 2.7], [1.69, 8.01, 6.5], [4.58, 7.46, 9.95], [6.97, 5.26, 1.06], [2.53, 4.23, 2.93], [5.8, 3.04, 5.56], [9.65, 5.23, 4.26], [6.86, 8.0, 0.91], [9.89, 1.45, 2.75], [7.73, 1.53, 0.17], [9.33, 6.74, 0.0], [8.36, 10.25, 1.83], [2.39, 7.91, 1.15], [7.09, 9.53, 6.81], [10.3, 4.26, 6.87], [6.25, 9.86, 9.62], [8.76, 10.68, 4.83], [6.63, 8.9, 3.95], [8.92, 2.32, 8.46], [5.71, 4.15, 3.3], [0.32, 9.76, 1.55], [8.79, 2.58, 5.26], [7.09, 1.65, 3.17], [4.15, 3.64, 8.14], [4.86, 1.71, 10.02], [7.48, 7.76, 8.95], [9.0, 7.92, 5.24], [10.47, 1.22, 10.73], [7.06, 6.0, 5.19], [10.42, 7.08, 8.34]]}}, "density": {"method": "The volume that VASP's r²SCAN+rVV10 gave after the learned potential's quench.", "known_error": "It was 4% from the measured density (root mean square) in 45 oxide glasses and dense films.", "g_per_cm3": 2.66}, "thermal_conductivity": {"method": "Calculated by the harmonic theory of Allen and Feldman, in r²SCAN+rVV10 without spin, by our plane-wave PAW DFT code. That relaxed the cell's atoms again at its volume, to 0.003 eV/Å, and found its force constants by perturbation theory, at 500 eV and Γ. They were interpolated to 4×4×4 wavevectors, with the long-ranged forces of the Born charges. A mode's diffusivity sums its couplings to the others by the heat flux, and we gave that sum's delta function a Gaussian's standard deviation of 1.3 meV, which is four spacings of the lower half of the modes. The modes have Bose–Einstein statistics, and the structure is frozen at every temperature. Anharmonicity, the long free paths of sound waves, any electrons' heat and a film's interfaces are left out.", "known_error": "It usually reads low, and it failed its check on films. For about 55 bulk oxide glasses at room temperature, it gave a median 0.8 of the measured value, and 0.65 to 1.1 for eight in ten. About a quarter of those were measured as diffusivities, which we multiplied by our own heat capacities. For 19 oxide and nitride films the median was 0.8 too, but that range was 0.5 to 1.6, and it predicted the changes between one laboratory's films no better than assuming none. In–Zn and In–Ga–Zn oxides read 0.45 to 0.75, and no oxide of Hf or Zr could be checked. Other temperatures are nearly unchecked, and the cold values can be much lower still, as Si₃N₄'s was at 100 K.", "at_300_k_w_per_m_k": 1.1, "along_x_y_and_z_at_300_k_w_per_m_k": [1.02, 1.16, 1.12], "by_temperature_w_per_m_k": {"100 K": 0.527, "150 K": 0.759, "200 K": 0.915, "250 K": 1.02, "300 K": 1.1, "400 K": 1.2, "500 K": 1.26, "600 K": 1.29}}, "dielectric_response": {"method": "Perturbation theory in r²SCAN+rVV10 by our DFT code, on a shifted 2×2×2 mesh, with the ions' part from the harmonic modes at Γ. One soft mode can dominate that part in a cell.", "known_error": "These weren't themselves checked against measurements. In 356 oxide cells both constants were a median 2% above those of a method in VASP, whose static constant erred by about 25% against measured oxides. That one was 1.6 to 1.8 times too high for five of nine films with much La or Zr, and only 0.4 to 0.6 of the four highest measured constants, those of Nb₂O₅, SrTa₂O₆, LaLuO₃ and a bismuth borate.", "electronic_dielectric_constant": 2.48, "static_dielectric_constant": 7.05, "mean_born_charges_e": {"Al": 2.48, "Na": 1.06, "O": -1.73}}, "run_times": ["r²SCAN+rVV10 relaxation, perturbation theory with a field and Allen–Feldman sums in our DFT code (99 atoms): 392 s on 16 vCPUs (AMD EPYC)."]}